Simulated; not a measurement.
{"formula": "SrSeO4", "space_group": "P2_1/c", "property": "the gap, split-off energies, and Rashba and valley splittings of an insulator", "method": {"name": "a study of the band edges with spin–orbit coupling, starting from the crystal as relaxed in r²SCAN", "program": "dft", "settings": {"functional": "r2SCAN"}, "run_in": "r²SCAN with spin–orbit coupling", "as_run": ["The DFT code calculated the crystal again in r²SCAN with spin–orbit coupling, self-consistently and with no atom moved."], "in_general": "The DFT code finds the band edges self-consistently with spin–orbit coupling, on the ground state's structure. A Rashba or other linear coefficient is half the slope at which the spins' branches part, from where time reversal joins them. In r²SCAN, split-off energies lie typically 5% under the measurements in Carrier and Wei (arXiv:cond-mat/0403409). One giant Rashba splitting matches Sakano's photoemission (arXiv:1205.3005). The gaps are too narrow. The DFT code gives the levels and spins. Our own scripts take their differences and slopes, and take the crystal field out of a split-off energy by Hopfield's model."}, "notes": ["The DFT code calculated the crystal again in r²SCAN with spin–orbit coupling, self-consistently and with no atom moved.", "The crystal has an inversion, which with time reversal keeps every level twofold, so no band's spins are split."], "values": {"band_gap_with_spin–orbit_coupling_in_r²SCAN_in_eV": 4.67, "split-off_energy_of_the_valence_edge_in_r²SCAN_in_eV": null, "spin_splitting_at_the_valence_edge_in_r²SCAN_in_meV": 0, "linear_coefficient_of_the_valence_edge's_spin_splitting_in_r²SCAN_in_eV_Å": 0, "share_of_Rashba's_pattern_in_the_valence_edge's_spins_in_r²SCAN_in_%": 0, "share_of_the_valence_edge's_spins_on_one_axis_in_r²SCAN_in_%": null, "overall_share_of_the_valence_edge's_spins_on_one_axis_in_r²SCAN_in_%": null, "split-off_energy_of_the_conduction_edge_in_r²SCAN_in_eV": null, "spin_splitting_at_the_conduction_edge_in_r²SCAN_in_meV": 0, "linear_coefficient_of_the_conduction_edge's_spin_splitting_in_r²SCAN_in_eV_Å": 0, "share_of_Rashba's_pattern_in_the_conduction_edge's_spins_in_r²SCAN_in_%": 0, "share_of_the_conduction_edge's_spins_on_one_axis_in_r²SCAN_in_%": null, "overall_share_of_the_conduction_edge's_spins_on_one_axis_in_r²SCAN_in_%": null, "valley_splitting_of_the_valence_edge_in_r²SCAN_in_meV": 0}, "structure": {"cell": {"a": 6.871, "b": 7.355, "c": 8.665, "beta": 127.03}, "sites": [["Sr", "4e", 0.1787, 0.1567, 0.2795], ["Se", "4e", 0.3085, 0.665, 0.1935], ["O", "4e", 0.1165, 0.6621, 0.6148], ["O", "4e", 0.1913, 0.5047, 0.2469], ["O", "4e", 0.3287, 0.6099, 0.0194], ["O", "4e", 0.4108, 0.2152, 0.1241]], "relaxed_in": "r²SCAN", "starting_structure": "a measured one from the Crystallography Open Database"}, "notes_on_the_results": {"notes": ["Band gap with the coupling: 4.67 eV, indirect, from the zone-boundary point k = (0.5, 0, 0) to Γ, against 4.67 eV without it. At the conduction edge's k-point the direct gap is only 12 meV wider. Here k is in the reciprocal axes of the conventional cell.", "Without the coupling, neither edge is a threefold level that lies clear of the other bands, so no split-off energy is given."]}, "run_times": {"this_calculation": ["r²SCAN+SOC single point with band energies (24 atoms, 36 k-points, with a search for the band edges over many further k-points): 47 s on 16 vCPUs (Intel Xeon)."]}}